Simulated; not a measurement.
{"formula": "Sc3CrO6", "space_group": "R-3", "property": "the phonon spectrum, its stability, and the vibrational entropy and zero-point energy", "method": {"name": "harmonic phonons, starting from the crystal as relaxed in r²SCAN+U (U = 1 eV on Cr)", "program": "dft", "settings": {"functional": "PBEsol"}, "run_in": "PBEsol", "as_run": ["The crystal was first relaxed again in that method, from 11.36 to 11.16 Å³ per atom. Its largest moment there is 2.35 μB, where r²SCAN+U gave 2.46.", "The LO–TO splitting is from Born charges and ε∞ found by perturbation theory with PBEsol."], "by_quantity": ["standard entropy: PBEsol, harmonic, at 298 K, on the crystal relaxed again in that", "heat capacity: PBEsol, harmonic, at constant volume, at 298 K, on the crystal relaxed again in that", "highest phonon at Γ without LO–TO splitting: PBEsol, harmonic, on the crystal relaxed again in that"], "in_general": "Force constants come from frozen waves, after relaxing the crystal again if the functional is another, and the LO–TO splitting from Born charges. Anharmonicity is left out, so a structure that heat keeps stable can have imaginary modes. Soft modes depend strongly on the cell, and therefore on the functional. Nine in ten simple crystals' entropies lie within 6% of measured ones (76 tests; CRC Handbook; Robie and Hemingway, 1995). The DFT code gives the forces and Born charges. Our own scripts find the force constants and frequencies at the calculated wavevectors. phonopy interpolates between them, and the scripts sum over its modes."}, "notes": ["Dispersion: every mode's frequency in cm⁻¹ along three lines from Γ, in the reciprocal axes of the conventional cell, up to the wave that doubles the primitive cell. A point with * is interpolated. At ζ = 0 the modes have the field of a long wave along that line."], "values": {"has_no_imaginary_phonon_by_PBEsol": true, "lowest_optical_phonon_at_Γ_(negative_if_imaginary)_by_PBEsol_in_cm⁻¹": 161, "highest_phonon_at_Γ_without_the_LO_shift_by_PBEsol_in_cm⁻¹": 679, "lowest_phonon_among_the_waves_that_double_the_cell_(negative_if_imaginary)_by_PBEsol_in_cm⁻¹": 104, "most_imaginary_phonon_(negative_or_0_if_there_is_none)_by_PBEsol_in_cm⁻¹": 0, "top_of_the_phonon_spectrum_by_PBEsol_in_cm⁻¹": 710, "mean_phonon_frequency_by_PBEsol_in_cm⁻¹": 380, "ratio_of_the_lowest_phonon_gap's_upper_edge_to_its_lower_(1_if_there_is_no_gap)_by_PBEsol": 1.02, "zero-point_energy_by_PBEsol_in_meV_per_atom": 70.7, "vibrational_entropy_at_298_K_by_PBEsol_in_J/(K·mol_of_atoms)": 15.6, "harmonic_heat_capacity_at_298_K_by_PBEsol_in_J/(K·mol_of_atoms)": 18.7}, "structure": {"cell": {"a": 8.773, "c": 10.225}, "sites": [["Sc", "18f", 0.0426, 0.2673, 0.2051], ["Cr", "3a", 0, 0, 0], ["Cr", "3b", 0, 0, 0.5], ["O", "18f", 0.0247, 0.2087, 0.4009], ["O", "18f", 0.0274, 0.1867, 0.8784]], "relaxed_in": "r²SCAN+U (U = 1 eV on Cr)", "starting_structure": "a calculated one from the Alexandria database"}, "notes_on_the_results": {"notes": ["Harmonic phonons with PBEsol, by frozen waves at 4 distinct wavevectors, interpolated by phonopy from a superlattice that is at least 12 Å across. The crystal was first relaxed again in that method, from 11.36 to 11.16 Å³ per atom. Its largest moment there is 2.35 μB, where r²SCAN+U gave 2.46. The LO–TO splitting is from Born charges and ε∞ found by perturbation theory with PBEsol.", "Structure in PBEsol: {\"group\": \"R-3\", \"cell\": {\"a\": 8.728, \"c\": 10.147}, \"sites\": [[\"Sc\", \"18f\", 0.0431, 0.2676, 0.2042], [\"Cr\", \"3a\", 0, 0, 0], [\"Cr\", \"3b\", 0, 0, 0.5], [\"O\", \"18f\", 0.0248, 0.2084, 0.401], [\"O\", \"18f\", 0.0276, 0.1868, 0.8791]]} Neighbours: Sc has 6 O at 2.05 to 2.16 Å. Cr1 has 6 O at 1.96 Å [CrO₆ octahedron, angles 85 to 95°]. Cr2 has 6 O at 1.99 Å [CrO₆ octahedron, angles 83 to 97°]. O1 has 1 Cr at 1.99 Å and 3 Sc (1 at 2.05, 1 at 2.15 and 1 at 2.16 Å). O2 has 1 Cr at 1.96 Å and 3 Sc (1 at 2.08, 1 at 2.09 and 1 at 2.13 Å). The shortest Sc–Cr distance is 3.00 Å and Sc–Sc 3.21 Å.", "Stability: no mode is imaginary at the wavevectors that were calculated, and the interpolation finds none between them, though it can miss a weak instability to a uniform strain.", "At Γ the optical modes are at 161 (×2), 168, 206, 216 (×2), 228 (×2), 237, 246, 265 (×2), 276, 307 (×2), 310 (×2), 323, 324, 326 (×2), 344, 349 (×2), 367 (×2), 380, 381 (×2), 394 (×2), 394, 394, 414 (×2), 417, 422, 422 (×2), 439, 460, 464 (×2), 505 (×2), 519, 525 (×2), 560 (×2), 581, 617 (×2), 623 (×2), 646 and 679 cm⁻¹. That is without the field of a longitudinal wave, with which the highest is 710 cm⁻¹. No mode elsewhere is higher.", "On the zone's boundary, where a wave doubles the cell, the lowest mode at each point is 104 cm⁻¹ at q = (1/2, 0, 1/2), 133 cm⁻¹ at q = (0, 1/2, 1) and 147 cm⁻¹ at q = (0, 0, 3/2). The softest has 53% of its kinetic energy on Sc, 30% on O and 18% on Cr. Here q is in the reciprocal axes of the conventional cell.", "Branches, with each element's share of their kinetic energy: 58 from 0 to 666 cm⁻¹ (59% O, 31% Sc, 10% Cr); 2 from 679 to 710 cm⁻¹ (87% O, 11% Sc). The gap between them is 13 cm⁻¹ wide, and the frequency of its upper edge is 1.02 times that of its lower edge.", "The mean frequency is 380 cm⁻¹. By element it is 288 for Sc, 313 for Cr and 438 for O. At 298 K the root-mean-square displacement along one axis, averaged over all directions, is 0.062 Å for Sc, 0.057 Å for Cr and 0.071 Å for O.", "The zero-point energy is 70.7 meV per atom, and the vibrational free energy, with it, is 52 meV per atom at 298 K, −22 at 600 K and −176 at 1000 K. At 298 K the entropy is 15.6 and the heat capacity at constant volume 18.7 J/(K·mol of atoms), which is 75% of 3R. These leave out anharmonicity, thermal expansion and the spins' part.", "Along (ζ, 0, 0), ζ = 0: 0 (×3), 161, 161, 168, 206, 216, 216, 228 (×2), 237, 246, 265 (×2), 276, 307, 310 (×2), 318, 323, 324, 326, 330, 344, 349, 358, 367 (×2), 380, 381 (×2), 394, 394 (×2), 405, 414 (×2), 417, 422, 422, 439, 447, 460, 464, 505 (×2), 511, 519, 525, 560 (×2), 581, 602, 617, 623 (×2), 646, 679, 703; ζ = 3/4*: 126, 132, 141, 153, 173, 182, 192, 200, 208, 213, 227, 233, 247, 248, 256, 266, 277, 295, 302, 306, 310, 317, 325, 330, 336, 343, 349, 349, 357, 364, 370, 377, 384, 391, 397, 402, 412, 413, 425, 432, 441, 452, 457, 479, 482, 494, 502, 510, 521, 529, 553, 554, 583, 608, 616, 629, 637, 656, 686, 697; ζ = 3/2: 133, 145, 149, 161, 165, 166, 178, 182, 202, 215, 235, 246, 252, 261, 272, 280, 281, 284, 285, 304, 307, 309, 321, 328, 331, 338, 342, 360, 362, 369, 370, 371, 380, 385, 404, 409, 416, 417, 420, 428, 443, 449, 457, 479, 483, 491, 506, 512, 525, 527, 547, 561, 576, 607, 613, 620, 648, 666, 680, 698.", "Along (ζ, ζ, 0), ζ = 0: as above; ζ = 1/3*: 105, 117, 153, 160, 164, 175, 188, 199, 204, 215, 224, 228, 237, 255, 265, 285, 290, 293, 299, 303, 309, 316, 325, 333, 339, 345, 353, 354, 361, 367, 369, 381, 386, 388, 397, 410, 414, 416, 420, 427, 438, 448, 456, 473, 478, 496, 506, 512, 522, 533, 550, 560, 582, 602, 606, 619, 646, 663, 683, 697; ζ = 1/2: 133, 145, 149, 161, 165, 166, 178, 182, 202, 215, 235, 246, 252, 261, 272, 280, 281, 284, 285, 304, 307, 309, 321, 328, 331, 338, 342, 360, 362, 369, 370, 371, 380, 385, 404, 409, 416, 417, 420, 428, 443, 449, 457, 479, 483, 491, 506, 512, 525, 527, 547, 561, 576, 607, 613, 620, 648, 666, 680, 698.", "Along (0, 0, ζ), ζ = 0: 0 (×3), 161 (×2), 169, 206, 216 (×2), 228 (×2), 239, 246, 265 (×2), 285, 307 (×2), 310 (×2), 323, 324, 326 (×2), 346, 349 (×2), 367 (×2), 380, 381 (×2), 394 (×2), 394, 412, 414 (×2), 422, 422 (×2), 431, 439, 464 (×2), 505 (×2), 510, 525 (×2), 559, 560 (×2), 617 (×2), 623 (×2), 646, 679, 710; ζ = 3/4*: 97 (×2), 164, 176, 179 (×2), 194 (×2), 202, 222, 223 (×2), 237, 249 (×2), 284 (×2), 301, 309 (×2), 313, 317 (×2), 335 (×2), 337, 352 (×2), 357, 366, 373 (×2), 395 (×2), 398, 406, 411 (×2), 434 (×2), 440, 445, 457, 475 (×2), 499, 504 (×2), 522 (×2), 556 (×2), 577, 618 (×2), 625, 639 (×2), 687, 697; ζ = 3/2: 147 (×2), 148 (×2), 156, 191, 197 (×2), 198, 214, 216 (×2), 248 (×2), 275 (×2), 284, 296 (×2), 310, 321, 325 (×2), 327 (×2), 338 (×2), 345, 349, 366, 368 (×2), 374 (×2), 389, 405 (×2), 413, 417, 422 (×2), 455, 475, 491 (×2), 494 (×2), 512, 532 (×2), 548 (×2), 576, 623, 637 (×2), 641 (×2), 685, 701."]}, "run_times": {"this_calculation": ["PBEsol single point, 2 runs (20 atoms, spin-polarised): 13 s (54 k-points) and 25 s (128 k-points) on 4 vCPUs (Intel Xeon).", "PBEsol single point, 96 runs (spin-polarised): from 6 s (20 atoms, 196 k-points) to 2.8 min (40 atoms, 4×4×4 k-mesh) on 16 vCPUs, summing to 71 min.", "PBEsol relaxation (20 atoms, 54 k-points, spin-polarised, 6 steps): 7 s on 16 vCPUs (AMD EPYC).", "PBEsol single point with band energies, 3 runs (20 atoms, 196 k-points, spin-polarised): from 8 s (bands at 38 k-points) to 10 s (bands at 45 k-points) on 16 vCPUs (AMD EPYC), summing to 27 s.", "PBEsol DFPT permittivity and Born charges with their ground state (20 atoms, 81 k-points, 200-point k-mesh for the field's response in a reduced basis, spin-polarised): 4.9 min on 16 vCPUs (Intel Xeon).", "phonopy, phonon spectrum and thermal properties from given force constants (20 atoms): 12 s on 4 vCPUs (Intel Xeon).", "phonopy, phonon dispersion from given force constants (20 atoms): 2 s on 4 vCPUs (Intel Xeon).", "Together these used 20 vCPU-hours."]}}